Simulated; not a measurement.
{"material": "amorphous SiO₂/largely crystalline HfO₂ with an oxide layer of Tb, at 10.9×10¹⁴ cations/cm²", "family": "thinner and thicker dipole layers between amorphous silica and largely crystalline hafnia", "design": {"dopant": "Tb", "codopant": null, "share": 50, "cations": 12}, "added_cations_1e14_per_cm2": {"Tb": 10.88}, "method": "Learned potentials made this structure. NEP89 quenched the two films, and PET-MAD relaxed them, and then, with every mass set to 25 u, melted the middle of the stack at 5000 K, held it at 3200 K for 4.5 ps, cooled it to 1400 K in 9 ps and then to 100 K, and relaxed it. r²SCAN in our DFT code at 500 eV (PAW, Γ point, dipole correction) then relaxed it for up to 12 steps, towards 0.12 eV/Å. Atoms tagged 0 stayed where the potentials put them, and those tagged 2 moved as one body. The undoped stacks' and crystalline oxides' values were calculated beforehand in our DFT code, with the same PAW files. A threshold shift is the vacuum step of a blank, which is the same stack with a layer of HfO₂, less this stack's. The learned potential is poor for open 4f shells, so it melted Y in place of Tb, and only the DFT relaxation tells the two apart. There Tb is trivalent, with its 4f electrons held in the core, so their levels are left out of the gap. The blank's layer has as many cations as this one. What HSE06 adds to the blank is taken from a blank with eight. No cell was tested for whether bonds still join the silica to the hafnia.", "check_against_measurements": "At this dose the method failed its check. With La, Al and Y, mean shifts from the blank were 0.37 V off, where predicting no shift gives 0.29, though the three came out in the measured order. From the stack with no layer, which wasn't the check's zero, they were 0.20 V off. The measured values were interpolated or scaled from other doses, and the other elements and quantities are unchecked at this one. No measured shift was compared for Tb.", "limits": "There is no silicon channel, gate metal or fixed charge, and the layer was put at the interface by hand. The potentials have no explicit long-range electrostatics. PET-MAD's energies favour large dipoles more than r²SCAN's do, so it probably exaggerates differences between layers. The slab's free faces can set its gap. The melt's height is fixed by an assumed volume for each oxide, which the added thickness mostly repeats.", "note": "This is one small glass. Its step scatters from glass to glass by 0.6 to 1.2 V, depending on the layer, so only the mean of many is a prediction. A state's shares are as our DFT code divides it among the atoms, and another division would give other shares.", "caution": "Some of these results are doubtful; see the notes after them.", "zero_of_the_shifts": "The blank only adds HfO₂ to HfO₂, which should shift nothing, yet its vacuum step lies 0.41 ± 0.05 V from that of the stack with no layer, for an unknown cause. So the zero of these shifts is unsure by about that much, and those from the blank were mostly more negative than the measured ones.", "threshold_shift_of_all_cells_V": {"mean": -0.633, "standard_error": 0.089, "cells": 128, "mean_from_the_stack_with_no_layer": -0.223}, "r2SCAN": {"vacuum_step_hafnia_less_silica_eV": -0.977, "slab_gap_eV": 4.082, "highest_filled_state_shares": {"O": 0.94, "Si": 0.0, "Hf": 0.02, "Tb": 0.04}, "lowest_empty_state_shares": {"O": 0.39, "Si": 0.0, "Hf": 0.59, "Tb": 0.01}, "threshold_shift_V": -0.967, "largest_force_left_eV_per_angstrom": 0.079, "dopants": {"Tb": {"effective_coordination_number": 5.38, "oxygen_bond_angstrom": 2.287, "share_of_its_oxygens_on_Si": 0.39, "share_of_its_oxygens_on_Hf": 0.59}}, "Si_O_Si_bridges": 41, "oxygens_on_one_Si": 14, "O_O_bonds": 0}, "structure_from_the_learned_potentials": {"cell_angstrom": [10.5, 10.5, 31.0], "elements": "O O O O O Si Si O O O O O O O Si O O Si O O O Si Si Si Si O O Si O O O Si O Si O O O O O O O Si O O O Si O Si O O Si Si O O Si O Si O O Si Si O O O Si O Si O O Si O Si Hf Hf Hf Hf Hf O O O O Hf O O Hf O Hf Hf Hf O O O O Hf O Hf O O O O O O O O O O O O O O O Hf Hf O Hf O Hf O O O Hf O Hf O O O O Hf O Hf O Hf Hf Hf O O O O O O O O O Hf O Tb Tb O O Tb O O O O O O O O Tb O Tb Tb O Tb O Tb Tb Tb Tb O Tb O O O", "tags": "111011110011111000011110100010110000011011011000010000010010110001100001212121212122212122111222111222212211211212212212111122111111212212212211111111111111111111111111111111", "positions_angstrom": [[7.71, 8.97, 12.29], [2.491, 7.586, 10.694], [2.312, 4.418, 10.183], [6.349, 4.383, 5.979], [6.889, 8.966, 9.545], [3.334, 7.29, 12.066], [2.77, 2.984, 10.808], [2.899, 8.267, 13.261], [3.03, 7.819, 6.332], [0.044, 4.913, 8.71], [0.015, 0.38, 10.0], [4.848, 4.097, 14.088], [7.886, 0.534, 10.862], [4.949, 7.417, 11.749], [9.353, 0.197, 16.249], [4.617, 9.996, 6.5], [5.6, 1.878, 5.986], [1.66, 4.864, 8.766], [2.139, 3.711, 7.734], [3.418, 3.179, 12.307], [7.393, 6.284, 11.996], [4.222, 4.563, 12.677], [2.48, 8.864, 9.664], [7.954, 4.515, 6.244], [6.054, 6.291, 11.16], [3.749, 8.804, 8.681], [10.024, 2.492, 7.665], [2.183, 3.877, 6.113], [6.492, 2.657, 10.282], [4.959, 3.397, 8.059], [8.517, 9.838, 17.343], [6.151, 1.91, 16.733], [3.728, 3.622, 5.683], [8.817, 10.15, 6.38], [9.662, 0.844, 5.648], [1.021, 2.878, 5.518], [1.15, 9.013, 8.678], [8.095, 2.414, 12.518], [6.311, 6.485, 9.553], [2.187, 6.271, 8.171], [1.47, 2.114, 11.067], [1.151, 0.531, 11.134], [5.723, 0.973, 8.458], [9.319, 8.677, 10.215], [2.462, 10.18, 10.615], [6.803, 7.678, 8.531], [1.872, 5.429, 5.704], [10.202, 9.527, 9.162], [5.679, 7.827, 7.362], [0.694, 0.079, 12.584], [5.149, 3.364, 6.431], [10.038, 2.383, 6.038], [9.385, 9.998, 7.881], [8.171, 4.303, 7.859], [5.798, 0.552, 6.876], [3.902, 2.183, 10.0], [9.48, 3.697, 8.607], [8.848, 3.365, 5.498], [6.745, 1.142, 18.04], [4.233, 8.568, 7.167], [7.921, 9.371, 10.74], [9.051, 3.026, 10.038], [7.244, 10.468, 6.497], [8.555, 5.945, 5.727], [9.135, 7.288, 6.446], [3.134, 5.775, 12.694], [5.308, 2.33, 9.226], [8.223, 7.359, 7.805], [0.26, 7.228, 6.624], [1.817, 6.752, 6.66], [8.934, 8.699, 5.645], [7.936, 2.209, 10.902], [0.918, 1.468, 25.066], [8.465, 4.973, 21.077], [3.512, 3.218, 23.981], [2.457, 9.442, 20.331], [8.761, 6.718, 23.958], [1.235, 7.797, 20.49], [2.396, 4.966, 23.686], [6.422, 5.872, 20.694], [7.641, 4.969, 23.673], [6.187, 4.394, 18.932], [4.883, 3.222, 25.455], [7.325, 10.212, 25.491], [6.177, 1.466, 25.077], [6.654, 8.793, 19.088], [3.513, 6.72, 23.978], [2.524, 3.182, 19.493], [8.759, 10.218, 23.957], [2.07, 3.215, 25.502], [4.085, 4.726, 19.452], [4.811, 8.786, 16.984], [2.87, 9.917, 15.32], [6.178, 4.968, 25.075], [10.127, 3.217, 25.433], [0.922, 4.965, 25.068], [6.27, 0.214, 20.618], [1.133, 2.721, 20.762], [6.004, 6.12, 17.817], [4.922, 1.474, 23.496], [4.923, 8.468, 23.494], [7.326, 6.718, 25.489], [2.068, 6.718, 25.495], [0.829, 10.274, 21.202], [7.642, 8.467, 23.67], [10.17, 1.471, 23.476], [1.394, 4.66, 18.507], [4.024, 1.747, 19.602], [10.17, 8.472, 23.478], [8.766, 6.897, 21.873], [9.258, 1.8, 16.503], [6.179, 8.465, 25.073], [0.645, 6.463, 19.013], [7.326, 3.219, 25.491], [0.922, 8.469, 25.066], [3.944, 6.741, 21.863], [3.511, 10.221, 23.978], [4.882, 10.221, 25.45], [1.55, 2.153, 18.083], [2.067, 10.218, 25.499], [2.168, 0.749, 16.718], [10.169, 5.363, 20.309], [10.195, 1.546, 21.325], [8.941, 10.297, 14.725], [10.128, 6.719, 25.432], [4.882, 6.719, 25.454], [3.657, 3.248, 21.832], [9.979, 8.541, 21.346], [4.085, 8.27, 19.613], [4.087, 7.143, 17.728], [8.89, 3.157, 21.852], [4.699, 4.977, 21.426], [8.759, 3.219, 23.958], [5.027, 1.632, 21.316], [2.394, 1.47, 23.683], [10.17, 4.966, 23.48], [4.624, 1.288, 16.588], [2.397, 8.472, 23.685], [4.92, 4.972, 23.495], [3.786, 10.204, 21.69], [10.126, 10.224, 25.432], [7.641, 1.467, 23.68], [2.082, 7.075, 17.644], [8.017, 10.361, 19.443], [10.446, 7.355, 14.482], [1.044, 9.299, 14.218], [7.351, 0.389, 13.376], [6.015, 3.522, 17.103], [10.275, 4.182, 15.983], [4.946, 10.311, 18.5], [9.321, 1.433, 19.512], [2.282, 2.069, 15.279], [6.862, 7.543, 15.344], [8.139, 4.31, 19.108], [5.299, 0.028, 13.775], [9.82, 6.636, 17.532], [5.243, 4.882, 11.46], [0.443, 10.28, 16.293], [5.566, 8.252, 21.193], [6.829, 1.935, 15.244], [0.804, 6.023, 15.953], [4.583, 8.674, 14.789], [2.657, 10.192, 18.527], [8.796, 3.196, 14.701], [4.073, 6.541, 15.792], [5.944, 5.366, 15.584], [7.806, 7.734, 17.535], [8.294, 7.117, 13.736], [10.065, 3.237, 18.045], [7.882, 5.069, 14.644], [4.117, 1.818, 14.354], [6.076, 3.322, 20.78], [8.807, 10.233, 21.692], [9.19, 8.635, 19.554]]}, "structure_after_r2SCAN": {"cell_angstrom": [10.5, 10.5, 31.0], "elements": "O O O O O Si Si O O O O O O O Si O O Si O O O Si Si Si Si O O Si O O O Si O Si O O O O O O O Si O O O Si O Si O O Si Si O O Si O Si O O Si Si O O O Si O Si O O Si O Si Hf Hf Hf Hf Hf O O O O Hf O O Hf O Hf Hf Hf O O O O Hf O Hf O O O O O O O O O O O O O O O Hf Hf O Hf O Hf O O O Hf O Hf O O O O Hf O Hf O Hf Hf Hf O O O O O O O O O Hf O Tb Tb O O Tb O O O O O O O O Tb O Tb Tb O Tb O Tb Tb Tb Tb O Tb O O O", "tags": "111011110011111000011110100010110000011011011000010000010010110001100001212121212122212122111222111222212211211212212212111122111111212212212211111111111111111111111111111111", "positions_angstrom": [[7.697, 9.129, 12.27], [2.461, 7.696, 10.718], [2.355, 4.496, 10.169], [6.349, 4.383, 5.979], [6.908, 8.99, 9.521], [3.311, 7.467, 12.092], [2.793, 3.061, 10.784], [2.904, 8.488, 13.256], [3.03, 7.819, 6.332], [0.044, 4.913, 8.71], [0.025, 0.428, 9.915], [4.788, 4.346, 14.073], [7.904, 0.618, 10.786], [4.93, 7.544, 11.757], [9.437, 0.665, 16.12], [4.617, 9.996, 6.5], [5.6, 1.878, 5.986], [1.66, 4.864, 8.766], [2.139, 3.711, 7.734], [3.389, 3.34, 12.278], [7.4, 6.46, 11.924], [4.16, 4.743, 12.658], [2.48, 8.928, 9.651], [7.954, 4.515, 6.244], [6.03, 6.412, 11.156], [3.749, 8.804, 8.681], [10.024, 2.492, 7.665], [2.183, 3.877, 6.113], [6.504, 2.729, 10.232], [4.959, 3.397, 8.059], [8.432, 10.405, 17.125], [6.183, 2.405, 16.53], [3.728, 3.622, 5.683], [8.817, 10.15, 6.38], [9.662, 0.844, 5.648], [1.021, 2.878, 5.518], [1.15, 9.013, 8.678], [8.107, 2.559, 12.434], [6.256, 6.52, 9.538], [2.187, 6.271, 8.171], [1.474, 2.209, 10.976], [1.159, 0.625, 11.034], [5.723, 0.973, 8.458], [9.322, 8.724, 10.243], [2.482, 10.289, 10.53], [6.803, 7.678, 8.531], [1.872, 5.429, 5.704], [10.202, 9.527, 9.162], [5.679, 7.827, 7.362], [0.68, 0.213, 12.477], [5.149, 3.364, 6.431], [10.038, 2.383, 6.038], [9.385, 9.998, 7.881], [8.171, 4.303, 7.859], [5.798, 0.552, 6.876], [3.93, 2.218, 10.036], [9.48, 3.697, 8.607], [8.848, 3.365, 5.498], [6.766, 1.711, 17.876], [4.233, 8.568, 7.167], [7.917, 9.454, 10.714], [9.089, 3.062, 10.032], [7.244, 10.468, 6.497], [8.555, 5.945, 5.727], [9.135, 7.288, 6.446], [3.072, 5.95, 12.689], [5.311, 2.338, 9.22], [8.223, 7.359, 7.805], [0.26, 7.228, 6.624], [1.817, 6.752, 6.66], [8.934, 8.699, 5.645], [7.937, 2.279, 10.85], [0.859, 2.252, 24.762], [8.476, 5.73, 20.817], [3.453, 4.002, 23.678], [2.467, 10.082, 20.169], [8.701, 7.502, 23.654], [1.22, 8.479, 20.301], [2.337, 5.75, 23.382], [6.406, 6.575, 20.454], [7.582, 5.753, 23.37], [6.208, 4.926, 18.703], [4.824, 4.006, 25.151], [7.266, 10.996, 25.188], [6.118, 2.25, 24.774], [6.725, 9.368, 18.964], [3.454, 7.504, 23.675], [2.512, 3.961, 19.188], [8.699, 11.002, 23.653], [2.01, 3.999, 25.199], [4.057, 5.594, 19.105], [4.94, 9.164, 16.874], [2.959, 10.468, 15.171], [6.118, 5.752, 24.771], [10.068, 4.001, 25.129], [0.863, 5.749, 24.764], [6.19, 0.882, 20.359], [1.026, 3.491, 20.352], [6.068, 6.628, 17.591], [4.863, 2.258, 23.192], [4.864, 9.252, 23.191], [7.267, 7.502, 25.185], [2.009, 7.502, 25.191], [0.81, 11.004, 20.936], [7.583, 9.251, 23.367], [10.11, 2.255, 23.173], [1.325, 5.421, 18.156], [4.063, 2.575, 19.252], [10.111, 9.256, 23.174], [8.671, 7.692, 21.578], [9.387, 2.274, 16.298], [6.12, 9.249, 24.769], [0.52, 7.286, 18.708], [7.266, 4.003, 25.187], [0.862, 9.253, 24.762], [3.911, 7.488, 21.585], [3.452, 11.005, 23.674], [4.822, 11.005, 25.146], [1.626, 2.873, 17.79], [2.008, 11.002, 25.195], [2.143, 1.315, 16.576], [10.16, 6.136, 20.045], [10.169, 2.271, 21.019], [9.158, 10.641, 14.604], [10.069, 7.503, 25.129], [4.823, 7.503, 25.151], [3.567, 4.023, 21.491], [9.991, 9.276, 21.07], [4.126, 8.948, 19.447], [4.077, 7.579, 17.693], [8.874, 3.901, 21.552], [4.655, 5.733, 21.13], [8.7, 4.003, 23.654], [4.948, 2.332, 21.012], [2.335, 2.254, 23.379], [10.111, 5.75, 23.176], [4.661, 1.782, 16.404], [2.338, 9.256, 23.381], [4.861, 5.756, 23.192], [3.686, 11.063, 21.452], [10.067, 11.008, 25.128], [7.582, 2.251, 23.376], [2.095, 7.815, 17.522], [8.009, 10.995, 19.205], [10.565, 7.646, 14.324], [1.044, 9.629, 14.234], [7.432, 0.588, 13.338], [6.057, 4.013, 16.893], [10.312, 4.681, 15.744], [4.946, 10.843, 18.287], [9.315, 2.079, 19.221], [2.204, 2.514, 15.055], [6.836, 7.943, 15.098], [8.138, 4.969, 18.883], [5.358, 0.293, 13.641], [9.779, 7.263, 17.179], [5.206, 5.018, 11.458], [0.497, 10.694, 16.319], [5.722, 8.872, 20.976], [6.927, 2.286, 15.094], [1.071, 6.379, 15.798], [4.604, 9.026, 14.694], [2.681, 10.876, 18.406], [8.862, 3.559, 14.501], [3.932, 6.897, 15.78], [5.889, 5.784, 15.418], [7.738, 8.27, 17.287], [8.399, 7.346, 13.641], [10.076, 3.871, 17.826], [7.836, 5.385, 14.535], [4.067, 2.015, 14.199], [6.021, 4.043, 20.573], [8.76, 10.953, 21.363], [9.304, 9.259, 19.241]]}, "notes_on_the_results": {"known_limit": "Where our DFT code holds a lanthanide's 4f shell in the core, it uses pslibrary's PAW files with an added f projector. That projector was set by agreement with VASP, so a repeat in VASP isn't wholly independent. "}, "run_times": ["melt and quench of 2 cells with the learned potential PET-MAD, 64 runs (174 atoms): 2,714 to 5,619 s each on 4 vCPUs (AMD EPYC, Intel Xeon).", "r²SCAN relaxation in our DFT code, 128 runs (174 atoms): 144 to 793 s each on 16 vCPUs (AMD EPYC, Intel Xeon).", "HSE06 single point in our DFT code, 4 runs (174 atoms): 538 to 1,112 s each on 16 vCPUs (AMD EPYC, Intel Xeon)."]}